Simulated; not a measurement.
{"formula": "BaZr(AsO4)2", "space_group": "C2/m", "property": "quasiparticle band gap", "method": {"name": "G₀W₀ from r²SCAN, without phonons or spin–orbit coupling, but for the values that name the coupling", "program": "dft", "known_error": "In our tests on 47 oxides of early transition metals, G₀W₀ from r²SCAN was nearly always too wide: by 0.3 eV on average against ten band gaps, and by 1.2 against 37 edges of absorption. With Ti, V or Cr that is probably partly because our basis is incomplete."}, "notes": ["For the gap with spin–orbit coupling, each band edge is moved as the coupling moves it in r²SCAN.", "Excitons absorb light below this gap: by some tens of meV in a covalent semiconductor, by up to several tenths of an eV in an oxide, and by 1 to 4 eV where molecular ions or separate groups, such as NO₂⁻ or VO₄³⁻, hold them.", "The DFT code gives the quasiparticle levels, and our own scripts extrapolate them in plane waves and k-points and interpolate them onto a denser mesh of k-points.", "Coordinates of k are in the reciprocal axes of the conventional cell."], "structure": {"cell": {"a": 8.633, "b": 5.59, "c": 7.992, "beta": 93.53}, "sites": [["Ba", "2a", 0, 0, 0], ["Zr", "2c", 0, 0, 0.5], ["As", "4i", 0.3689, 0, 0.7183], ["O", "4i", 0.233, 0, 0.5587], ["O", "4i", 0.3069, 0, 0.9104], ["O", "8j", 0.0199, 0.2527, 0.3067]], "relaxed_in": "r²SCAN", "starting_structure": "a calculated one from the Materials Project"}, "values": {"band_gap_eV": 6.96, "gap_type": "direct, or nearly so", "valence_top_at": "zone-boundary point k = (1, 0, 0)", "conduction_bottom_at": "zone-boundary point k = (1, 0, 0)", "least_direct_gap_eV": 6.96, "numerical_error_eV": 0.07, "quasiparticle_weight_at_valence_top": 0.77, "quasiparticle_weight_at_conduction_bottom": 0.82, "gap_between_the_same_states_in_r²SCAN_eV": 4.51, "gap_between_the_same_states_with_bare_exchange_eV": 15.7, "band_gap_with_spin_orbit_eV": 6.96, "least_direct_gap_with_spin_orbit_eV": 6.96}, "ground_state": {"method": "r²SCAN", "program": "dft", "energy_above_hull_meV_per_atom": 0, "band_gap_eV": 4.51, "magnetic_order": "none"}, "notes_on_the_results": {"notes": ["Other k-points, in another valley or along a flat band, lie so near an edge in energy that whether the gap is direct is too close to tell. Taken at face value, the valence band is 0.01 eV lower at a point near k = (0.25, 0, −0.33) than at the zone-boundary point k = (1, 0, 0), and the conduction band is about as high at the zone-boundary point k = (1, 0, −0.5) as at the zone-boundary point k = (1, 0, 0).", "On 32 k-points, with the screening and the empty bands cut off at 100 eV, G₀W₀'s gap is an unconverged 6.71 eV. Extrapolating the mesh, from 16 and 32 points, changes that by −0.01 eV. Extrapolating the basis, by runs with harder PAW files and cutoffs of up to 260 eV on a coarser mesh, and by a remainder that is fitted to higher cutoffs in small cells, changes it by +0.26 eV. The numerical error is about ±0.07 eV, mostly from the basis.", "Spin–orbit coupling changes r²SCAN's gap by under 0.02 eV."]}, "run_times": {"this_property": ["G₀W₀@r²SCAN quasiparticle energies with their ground state, 4 runs (12 atoms): from 13 s (4 k-points, 487 bands, 100 eV screening cutoff) to 45 s (4 k-points, 976 bands, 165 eV screening cutoff) on 4 vCPUs (Intel Xeon), summing to 2.1 min.", "G₀W₀@r²SCAN quasiparticle energies with their ground state, 2 runs (12 atoms): 22 s (32 k-points, 487 bands, 100 eV screening cutoff) and 24 s (4 k-points, 1,882 bands, 260 eV screening cutoff) on 16 vCPUs (Intel Xeon).", "r²SCAN single point with band energies (12 atoms, 48 k-points, bands at 8 k-points): 24 s on 4 vCPUs (Intel Xeon).", "r²SCAN+SOC single point with band energies (12 atoms, 48 k-points, with a search for the band edges over many further k-points): 6 s on 16 vCPUs (AMD EPYC).", "Together these used 24 vCPU-minutes."]}}